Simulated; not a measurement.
{"formula": "ZnSiP2", "space_group": "I-42d", "property": "point defect", "of": {"defect": "Si on Zn's site"}, "method": {"name": "DD-RSH-CAM supercell at one k-point, with the atoms held where r²SCAN left them after a search in PBEsol, and corrected for its size", "program": "VASP 6.6.1, with our DFT code for the band gap and the permittivities, and pydefect 0.10.1 for the correction", "known_error": "This sort of defect wasn't checked systematically, but donors' levels deeper than 0.1 eV were 0.4 eV from measured ones on average, and anion vacancies' 0.2 eV."}, "notes": ["Charges from +2 to −2 were calculated, in a supercell of 48 atoms whose images lie 10.0 Å apart. There, at one mean-value k-point, away from Γ, VASP relaxed 20 defect structures with PBEsol, and then, with r²SCAN, the best at each charge that the defect held. A relaxation stops, often at its first step in the second functional, once it is predicted to gain under 4 meV more in the first or 8 meV in the second, and that gain is counted. One that runs out of steps may have up to 50 meV left. The size correction (after Kumagai and Oba) uses a static permittivity of 11.2 to 11.3 by axis.", "VASP then ran DD-RSH-CAM on four of the defect's structures and on the perfect cell, with the atoms held. Those are the states that were stable in r²SCAN or might become so, and the hybrid hasn't tested any other charge. The valence-band top is the perfect cell's highest level, moved by r²SCAN's step from its k-point to the true top, and the gap of 2.0 eV is DD-RSH-CAM's by our DFT code. DD-RSH-CAM's share of exact exchange falls from 100% at short range to 10% at long range, which is the inverse of the crystal's electronic permittivity, and is half way between at 0.4 Å.", "Only the nearest neighbours are listed, so longer bonds may be left out.", "The remaining notes are on the crystal's structure and ground state.", "The gap in r²SCAN is typically 20 to 30% too narrow, by our tests."], "structure": {"cell": {"a": 5.378, "c": 10.466}, "sites": [["Zn", "4a", 0, 0, 0], ["Si", "4b", 0, 0, 0.5], ["P", "8d", 0.2668, 0.25, 0.125]], "relaxed_in": "r²SCAN", "starting_structure": "a calculated one from the Open Quantum Materials Database"}, "values": {"host_band_gap_eV": 2.03, "stable_charges": [2, 1, 0], "transition_levels": [{"charges": "+2/+1", "above_valence_band_eV": 1.36, "below_conduction_band_eV": 0.67}, {"charges": "+1/0", "above_valence_band_eV": 1.9, "below_conduction_band_eV": 0.13}]}, "ground_state": {"method": "r²SCAN", "program": "our DFT code", "energy_above_hull_meV_per_atom": 0, "magnetic_order": "none"}, "notes_on_the_results": {"notes": ["As the Fermi level rises through the gap, the defect's charge goes from +2 to +1, then 0. (+2/+1) lies 1.36 eV above the valence-band top and 0.67 eV below the conduction-band bottom. (+1/0) lies 1.90 eV above the valence-band top and 0.13 eV below the conduction-band bottom. No negative state was found to be stable in the gap (though the crossing (0/−1) lies only 0.07 eV inside the conduction band).", "Counting from the valence-band top, the study from r²SCAN's energies, in HSE06's gap of 2.0 eV, has (+2/+1) at 1.30 eV; (+1/0) at 1.92 eV. That puts (+2/+1) 0.68 eV and (+1/0) 0.07 eV below HSE06's conduction-band bottom.", "At a charge of +2, it has 4 P at 2.30 Å, where Zn had 4 P at 2.36 Å. At a charge of +1, with one unpaired electron and 65% of the atoms' spin on two Si and two P, it has 4 P at 2.29 to 2.32 Å, where Zn had 4 P at 2.36 Å. At a charge of 0, it has 3 P at 2.26 to 2.30 Å, where Zn had 4 P at 2.36 Å (of which 1 P is now 3.44 Å away), and lies 1.2 Å off the site."]}, "run_times": {"this_property": ["Our DFT code, r²SCAN DFPT permittivity and Born charges with their ground state (8 atoms, 5×5×5 k-mesh, further k-points of its own for the field's response): 18 s on 16 vCPUs (AMD EPYC).", "Our DFT code, RPA@r²SCAN dielectric matrix at one q-point with its ground state (8 atoms, 4 k-points, 631 empty bands, 150 eV screening cutoff): 8 s on 16 vCPUs (AMD EPYC).", "Our DFT code, DD-RSH-CAM single point (8 atoms, 75 k-points): 14 s on 16 vCPUs (AMD EPYC).", "Our DFT code, DD-RSH-CAM's screened stand-in single point with band energies (8 atoms, 75 k-points, bands at 2 k-points): 34 s on 16 vCPUs (AMD EPYC).", "Our DFT code, r²SCAN single point (8 atoms, 75 k-points): 4 s on 4 vCPUs (AMD EPYC).", "Our DFT code, HSE06 single point with band energies (8 atoms, 75 k-points, bands at 2 k-points): 25 s on 16 vCPUs (AMD EPYC).", "Our DFT code, r²SCAN single point with band energies (8 atoms, 147 k-points, bands at 4 k-points): 4 s on 4 vCPUs (AMD EPYC).", "Our DFT code, r²SCAN DFPT Γ-point phonons, permittivity and Born charges with their ground state (8 atoms, 5×5×5 k-mesh, further k-points of its own for the field's response): 18 s on 16 vCPUs (AMD EPYC).", "pydefect, finite-size charge corrections, 21 runs: 1 to 3 s each on 4 vCPUs (AMD EPYC), summing to 41 s.", "Its runs, timed or not, include those on the perfect crystal, and the semilocal search for the defect's structures."]}}